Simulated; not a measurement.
{"formula": "EuPaIr2", "space_group": "Pmmn", "property": "Mössbauer parameters", "of": {"nucleus": "193Ir"}, "method": {"name": "r²SCAN", "program": "dft", "known_error": "These runs use the DFT code's usual PAW data, as the ground state did."}, "notes": ["The hyperfine field rests on the calculated magnetic order, leaves out its orbital and dipolar parts, which can be as large, and isn't given as a value. It has hardly been tested at this nucleus, and may be several times off.", "Spin–orbit coupling is left out, which can move the gradients at and beside Eu, Pa and Ir. In our tests it moved some heavy elements' by next to nothing, and Bi's in Bi₂Se₃ by over half.", "The gradients are those of the magnetic state, whose order, uneven filling of the orbitals or slight distortion can give a site a gradient or an asymmetry that the structure's symmetry forbids.", "The remaining notes are on the crystal's structure and ground state.", "Few compounds of Pa have been made, so a missing competing phase is likelier than usual.", "r²SCAN puts Eu's filled 4f levels too high, which narrows the gap of a compound of divalent Eu or closes it, and its volume can be 5% too small. It also binds trivalent Eu too weakly, by about 0.6 eV for each Eu atom beyond its usual error, in our test against measurement.", "DFT can miss strong correlation in the 5f bands of protactinium, so the real states at the Fermi level may be quite different.", "r²SCAN can choose the wrong magnetic order in a metal."], "caution": "The crystal's structure or ground state is in some doubt; see the notes after the results.", "values": {"sites": {"Ir": {"isomer_shift_mm_per_s": 2.79, "quadrupole_splitting_mm_per_s": -6.26, "Vzz_1e21_V_per_m2": -40.6, "asymmetry": 0.08, "Vzz_axis": "along b (towards a neighbouring Ir)", "contact_hyperfine_field_T": null}}}, "structure": {"origin_choice": 2, "cell": {"a": 4.3, "b": 5.674, "c": 7.732}, "sites": [["Eu", "2a", 0.25, 0.25, 0.0763], ["Pa", "2b", 0.25, 0.75, 0.4179], ["Ir", "4e", 0.25, 0.0002, 0.7199]], "relaxed_in": "r²SCAN", "starting_structure": "a guess, made by putting other elements into another crystal's structure, and relaxing or resizing it with learned potentials"}, "ground_state": {"method": "r²SCAN", "program": "dft", "energy_above_hull_meV_per_atom": 0, "magnetic_order": "antiferromagnetic", "kind_of_order_is_decided_in_this_method": false}, "notes_on_the_results": {"notes": ["The parameters are for atoms at rest. Velocities are for the γ ray of 73 keV. The splitting has the sign of eQVzz, for the ground level's tabulated quadrupole moment Q of +751 mb (Stone, IAEA, INDC(NDS)-0833, 2021).", "At Ir the calculation gives a contact hyperfine field of size 36.0 T.", "By Löwdin's projections in the DFT code, Ir's d orbitals hold 7.95 electrons, and dxy + dx²−y² − (dxz + dyz)/2 − dz² is +0.09, with z along the axis of Vzz. These counts move charge from anions to cations, so they compare only between sites with like neighbours, and to about 0.03 electron. A positive imbalance makes Vzz more positive, but uneven p orbitals, which aren't counted, often outweigh it.", "The isomer shift is against Ir metal, from the density at the nucleus by a straight line that is fitted to the measured shifts of 7 sites. So few sites make the known error itself unsure, and five of them are complex ions, which we calculated in salts of our own choice.", "The remaining notes are on the crystal's structure and ground state.", "The magnetic order is undecided, since the lowest states are too close to rank with confidence.", "Spin–orbit coupling takes the ground state's density of states at the Fermi level from 0.87 to 1.06 per eV per atom. So large a change may come from a sharp peak, and is then unreliable."]}, "run_times": {"this_property": ["r²SCAN single point with electric field gradients (16 atoms, 480 k-points, spin-polarised): 78 s on 16 vCPUs (Intel Xeon).", "r²SCAN single point with electric field gradients on a coarser k-mesh as a check (16 atoms, 252 k-points, spin-polarised): 3.5 min on 16 vCPUs (Intel Xeon).", "r²SCAN single point (16 atoms, 252 k-points, spin-polarised): 2.2 min on 16 vCPUs (Intel Xeon).", "Together these used 1.9 vCPU-hours."]}}